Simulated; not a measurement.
{"formula": "KSn3Br7", "space_group": "C2/m", "property": "Bader charges", "method": {"name": "r²SCAN+rVV10, with Bader's analysis of the density", "program": "our DFT code", "known_error": "In our tests on over 100 crystals, our DFT code's and VASP's mean charges of an element differed by 0.01 e in the median, and by about 0.3 e at most, in perchlorates, where our DFT code's match a calculation with all the electrons."}, "notes": ["Sites are numbered by element in the order of the structure's list, and are given only where an element's atoms differ by 0.05 e or more.", "A Bader charge is not an oxidation state: in a salt it's usually smaller, and in an alloy it also counts how the atoms share the space.", "Our own script averages the atoms' charges, and gives any maximum of the density on a bond between two like atoms of a non-metal or metalloid to those atoms.", "The values leave out spin–orbit coupling.", "The remaining notes are on the crystal's structure and ground state.", "The gap of a halide in r²SCAN+rVV10 is typically 25 to 35% too narrow, by our tests."], "structure": {"cell": {"a": 9.406, "b": 10.955, "c": 7.152, "beta": 106.96}, "sites": [["K", "2a", 0, 0, 0], ["Sn", "2b", 0, 0.5, 0], ["Sn", "4h", 0, 0.2719, 0.5], ["Br", "2c", 0, 0, 0.5], ["Br", "4i", 0.3392, 0, 0.2957], ["Br", "8j", 0.1783, 0.2941, 0.2172]], "relaxed_in": "r²SCAN+rVV10", "starting_structure": "a calculated one from the Alexandria database"}, "values": {"mean_charges_e": {"K": 0.88, "Sn": 1.2, "Br": -0.64}, "charges_of_unlike_sites_e": {"Br1": -0.68, "Br2": -0.63, "Br3": -0.64}, "mean_basin_volumes_Å3": {"K": 24.5, "Sn": 23.4, "Br": 36.8}}, "ground_state": {"method": "r²SCAN+rVV10", "program": "our DFT code", "energy_above_hull_meV_per_atom": 68, "magnetic_order": "none"}, "run_times": {"this_property": ["Our DFT code, r²SCAN+rVV10 single point with Bader charges (11 atoms, 128 k-points): 17 s on 16 vCPUs (Intel Xeon)."]}}